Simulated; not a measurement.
{"formula": "HfFeGe2", "space_group": "P4/nmm", "property": "plasma frequency and Fermi velocity", "method": {"name": "r²SCAN", "program": "The DFT code and BoltzTraP2 26.3.1", "known_error": "In our tests on 28 metals, its plasma frequencies missed the measured ones by 13% in the median and were mostly too high, most of all in the magnets Fe and FeSn, at 1.7 and 2.6 times the measured."}, "notes": ["BoltzTraP2 interpolated the bands from 220 irreducible k-points. The sums over the Fermi surface are at 300 K, without spin–orbit coupling. The plasma frequency is Drude's, unscreened. All electrons are taken to have one mean free path λ, which isn't calculated. Correlations that make electrons heavier are left out.", "These are the figures of the magnetic order that is given, and can change much with that order.", "The remaining notes are on the crystal's structure and ground state.", "r²SCAN puts the magnetic metals Cr, Fe and Co too low in energy beside many of their compounds, so one that has been made can seem unstable, most of all where that element is among its competing phases.", "r²SCAN can give a metal moments that are too large, or that the real one lacks, and can choose the wrong order."], "values": {"plasma_frequency_eV": 3.12, "rms_fermi_velocity_1e5_m_per_s": 3.99, "resistivity_times_mean_free_path_1e-16_ohm_m2": 22.2, "lowest_plasma_frequency_eV": 1.29, "highest_plasma_frequency_eV": 3.71, "resistivity_times_mean_free_path_along_best_axis_1e-16_ohm_m2": 16.0, "resistivity_times_mean_free_path_along_worst_axis_1e-16_ohm_m2": 100}, "structure": {"origin_choice": 2, "cell": {"a": 3.714, "c": 9.435}, "sites": [["Hf", "2c", 0.25, 0.25, 0.2697], ["Fe", "2a", 0.75, 0.25, 0], ["Ge", "2b", 0.75, 0.25, 0.5], ["Ge", "2c", 0.25, 0.25, 0.8225]], "relaxed_in": "r²SCAN", "starting_structure": "a calculated one from the Alexandria database"}, "ground_state": {"method": "r²SCAN", "program": "dft", "energy_above_hull_meV_per_atom": 4, "magnetic_order": "antiferromagnetic"}, "notes_on_the_results": {"notes": ["The plasma frequency is 3.71 eV in the ab plane and 1.29 along c, with a root mean square of 3.12. On their own k-mesh, these sums have 0.38 states per eV and atom at the Fermi level.", "The resistivity times λ is 16.0 × 10⁻¹⁶ Ω m² in the ab plane and 100 along c, with a harmonic mean of 22.2."]}, "run_times": {"this_property": ["r²SCAN single point with band energies, 5 runs (16 atoms, 392 k-points, spin-polarised): from 48 s (bands at 220 k-points) to 85 s (bands at 320 k-points) on 16 vCPUs, summing to 4.8 min.", "BoltzTraP2, band interpolation and Boltzmann transport, 3 runs (16 atoms, 12 bands): from 4 s (45 irreducible k-points) to 6 s (100 irreducible k-points) on 4 vCPUs (AMD EPYC), summing to 15 s.", "Together these used 78 vCPU-minutes."]}}